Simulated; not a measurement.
{"formula": "Rb3NbSe4", "space_group": "I-43m", "property": "refractive index and optical absorption", "method": {"name": "r²SCAN+rVV10 by independent particles, moved to HSE06's gap, without excitons, local fields, phonons or spin–orbit coupling", "program": "dft", "known_error": "In our tests on 54 crystals with direct gaps over 1.2 eV, it missed the refractive index measured below the gap by 3% on average, while Abbe numbers were about a quarter too high, and absorption near the edge was often only half the measured."}, "notes": ["The onsets share the error of HSE06's gap. In our tests on 150 semiconductors to which it gave 1 to 4 eV, HSE06 missed the measured gap by 0.3 eV on average, and was up to about 1 eV too narrow in ionic ones.", "The remaining notes are on the crystal's structure and ground state.", "The gap in r²SCAN+rVV10 is typically 20 to 30% too narrow, by our tests."], "caution": "Some of these results are doubtful; see the notes after them.", "structure": {"cell": {"a": 8.234}, "sites": [["Rb", "6b", 0, 0.5, 0.5], ["Nb", "2a", 0, 0, 0], ["Se", "8c", 0.1694, 0.1694, 0.1694]], "relaxed_in": "r²SCAN+rVV10", "starting_structure": "a calculated one, made by putting other elements into a structure from the Materials Project or the Crystallography Open Database and relaxing it with the learned potential PET-OMat"}, "values": {"refractive_index_at_long_wavelengths": 2.16, "electronic_permittivity": 4.67, "refractive_index_at_589_nm": 2.36, "abbe_number": null, "onset_of_direct_absorption_at_1_per_μm_eV": 2.61, "onset_above_band_gap_eV": 0.0, "onset_of_direct_absorption_at_10_per_μm_eV": 2.94, "direct_absorption_at_589_nm_per_μm": 0, "efficiency_of_an_ideal_solar_cell_0.5_μm_thick_by_direct_absorption_percent": 10.3}, "ground_state": {"method": "r²SCAN+rVV10", "program": "dft", "energy_above_hull_meV_per_atom": 50, "magnetic_order": "none"}, "notes_on_the_results": {"notes": ["Every transition is moved up by 0.53 eV, which makes the least direct gap 2.61 eV, as in HSE06. That is also its band gap.", "The transition across r²SCAN+rVV10's least direct gap, at H, is allowed: its Kane energy 2|p|²/m is 1.19 eV, as a mean over polarisations. Several states lie at each end, and the Kane energy is summed over those at one end.", "Up to 10 eV, the mean ε₂, smoothed by 0.1 eV, has 6 peaks, of which the lowest in energy and the most prominent are 5.0 at 3.5 eV, 7.4 at 4.3 eV, 7.2 at 4.9 eV and 5.0 at 6.3 eV.", "The index rises by 0.2807 from 656 to 486 nm, for an Abbe number of 4.9, which doesn't count, since the crystal absorbs at or near those wavelengths.", "Sunlight (AM1.5G) offers 4.9 mA/cm² above the band gap of 2.61 eV, of which a film 500 nm thick on a mirror, with no reflection at its front, absorbs 4.8. With only the radiative loss of a perfect absorber with that gap, a film's efficiency would be 10.3%.", "Spin–orbit coupling, which is left out, narrows the band gap by 0.07 eV, and may move the onsets by as much.", "The remaining notes are on the crystal's structure and ground state.", "The crystal lies 50 meV per atom above another structure of this formula, one built by analogy with a form of Rb₃NbO₄, in space group Pnma."]}, "run_times": {"this_property": ["HSE06 single point (8 atoms, 32 k-points): 11 s on 16 vCPUs (AMD EPYC).", "r²SCAN+rVV10 single point with independent-particle optics (8 atoms, 4×4×4 k-mesh, 105 bands, k·p interpolation between the k-points): 33 s on 4 vCPUs (Intel Xeon).", "r²SCAN+rVV10 single point with independent-particle optics (8 atoms, 4×4×4 k-mesh, 1 k-point for the optics, 22 empty bands): 23 s on 4 vCPUs (Intel Xeon).", "Together these used 6.7 vCPU-minutes."]}}